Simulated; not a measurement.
{"formula": "La2RuP", "space_group": "Amm2", "property": "orbital make-up of the electronic states", "method": {"name": "r²SCAN, with Löwdin's projections of the states", "program": "our DFT code", "known_error": "In our tests on 61 crystals, our DFT code and VASP agreed within 0.05 eV on a centre and 1 point on a share nine times in ten, but another choice of orbitals often changes a share by 10 to 60% of itself, and typically moves a centre by 0.1 eV, or by 0.3 for an early metal's d and 0.7 for a metal's p."}, "notes": ["Our DFT code projects the states on free atoms' orbitals, made orthogonal by Löwdin's method, and our own script averages over energy, so counts and shares are approximate.", "A shell's centre is the mean energy of the middle 80% of its filled states, over all its element's atoms, and its marks are the means around their 10% and 90% points. Its count includes its share of the bonds, so a formally empty shell has one too.", "Energies are from the Fermi level, and states are counted down to −12 eV, or −17 for La 5d and P 3p. A shell may have gaps between its marks, so its centre is a mean and needn't be a level. Weight in a distant band can pull a mark far out, and the centre too.", "Densities of states are of both spins, and are converged to about 5%, except beside narrow peaks and in dips. Those at the Fermi level are averaged over about 0.1 eV, so beside a steep edge they take in its tail.", "The rest of the states lies in shells that aren't named, such as most elements' outer s, or in no orbital, as between the atoms. Most metals' empty p shells aren't projected on, so their neighbours' counts and shares take in part of that weight.", "The d shell of La is wide enough to take in part of the neighbours' states, so its weight in the filled states and at the Fermi level can be too high.", "The f shell of La is empty in the free atom, so its count is mixed in from other states, and its weight in the filled states and at the Fermi level depends much on the projection."], "structure": {"cell": {"a": 4.186, "b": 4.235, "c": 10.844}, "sites": [["La", "2a", 0, 0, 0], ["La", "2b", 0.5, 0, 0.2736], ["Ru", "2a", 0, 0, 0.7022], ["P", "2b", 0.5, 0, 0.5718]], "relaxed_in": "r²SCAN", "starting_structure": "a calculated one from the Alexandria database"}, "values": {"filled_shells": {"La 5d": {"electrons_per_atom": 2.1, "centre_eV": -2.19, "lower_mark_eV": null, "upper_mark_eV": -0.4}, "La 4f": {"electrons_per_atom": 0.2, "centre_eV": -1.6, "lower_mark_eV": -4.1, "upper_mark_eV": -0.3}, "Ru 4d": {"electrons_per_atom": 7.4, "centre_eV": -1.85, "lower_mark_eV": -3.7, "upper_mark_eV": -0.7}, "P 3p": {"electrons_per_atom": 3.7, "centre_eV": -3.4, "lower_mark_eV": -4.4, "upper_mark_eV": -1.0}}, "states_at_the_fermi_level_per_eV_per_atom": 0.72, "mean_states_per_eV_per_atom_in_ranges_from_the_fermi_level": {"−1.5 to 0 eV": 0.91, "−0.3 to 0 eV": 0.69, "0 to 0.3 eV": 0.68, "0 to 1.5 eV": 0.88}, "shares_at_the_fermi_level_percent": {"La 5d": 44, "Ru 4d": 27, "P 3p": 8, "La 4f": 7, "the rest": 15}, "states_at_the_fermi_level_per_eV_per_atom_of_its_element": {"La 5d": 0.63, "La 4f": 0.095, "Ru 4d": 0.78, "P 3p": 0.23}}, "ground_state": {"method": "r²SCAN", "program": "our DFT code", "energy_above_hull_meV_per_atom": 118, "magnetic_order": "none"}, "notes_on_the_results": {"notes": ["Part of La 5d lies far down, among the s bands, which pull its lower mark down to −6.3 eV, so that isn't given as a value.", "Within 1.5 eV of the Fermi level the density of states, per eV and atom and averaged over about 0.1 eV, is highest (1.43) at −1.25 eV. It stays above half of that from −2.43 to −0.48 eV, which reaches beyond those 1.5 eV. Within 1.5 eV of the Fermi level it is lowest (0.50) at +0.35 eV."]}, "run_times": {"this_property": ["Our DFT code, r²SCAN single point with density of states (4 atoms, 9×9×9 k-mesh, 4,624-point k-mesh for the density of states): 23 s on 16 vCPUs (AMD EPYC)."]}}